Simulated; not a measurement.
{"formula": "Cs2AgCuBr4Cl2", "space_group": "I4/mmm", "property": "relaxed structure and formation energy", "method": {"name": "r²SCAN+rVV10", "program": "dft"}, "notes": ["A learned potential took the relaxation's first steps, and DFT finished it. No distortion of lower symmetry was looked for, except any that an order of spins or orbitals brings, so the crystal may be unstable against one.", "The hull is built from a list of measured and predicted phases of these elements, in the same method. Most of those were relaxed by a learned potential and then loosely by DFT, which in a few left the potential's cell as it was.", "In our tests the cohesive energies of 22 transition metals missed by 0.4 eV per atom on average, and a compound carries its elements' errors in proportion.", "Our list of phases has no other structure of this formula, so none was compared.", "r²SCAN binds monovalent Cu in halides too weakly against divalent Cu and the metal, by 0.3 to 0.5 eV for each Cu atom in our tests against measurement. So it makes the real CuCl, CuBr and CuI unstable, and halides with less Cu too stable."], "caution": "Some of these results are doubtful; see the notes after them.", "values": {"formation_energy_eV_per_atom": -1.219, "energy_above_hull_meV_per_atom": 13, "cohesive_energy_eV_per_atom": 2.96, "band_gap_eV": 0.0, "states_at_fermi_level_per_eV_per_atom": 0.07, "unenhanced_sommerfeld_coefficient_mJ_per_K2_per_mol_of_atoms": 0.16, "density_g_per_cm3": 4.7, "volume_Å3_per_atom": 29.22, "magnetic_order": "none", "dimensions_of_bonding": 3, "is_polar": false, "nearest_neighbours_Å": {"Cu–Br": 2.38, "Ag–Cl": 2.42, "Cs–Cl": 3.69}, "neighbours": {"Cs": "4 Cl at 3.69 Å and 8 Br at 3.75 Å [CsCl₄Br₈ cuboctahedron]", "Ag": "2 Cl at 2.42 Å (180° apart) and 4 Br at 2.83 Å [AgCl₂Br₄ octahedron]", "Cu": "4 Br at 2.38 Å and 2 Cl at 2.97 Å [CuBr₄ square]", "Br": "1 Cu at 2.38 Å, 1 Ag at 2.83 Å (Cu–Br–Ag 180°) and 4 Cs at 3.75 Å", "Cl": "1 Ag at 2.42 Å, 1 Cu at 2.97 Å (Ag–Cl–Cu 180°) and 4 Cs at 3.69 Å"}, "lowest_mixture_of_other_formulas": [{"formula": "CsAgBr3", "space_group": "Pm-3m", "share_of_atoms": 0.333, "formation_energy_eV_per_atom": -1.103, "structure_is_from": "the Materials Project"}, {"formula": "CsCuCl3", "space_group": "P6_122", "share_of_atoms": 0.333, "formation_energy_eV_per_atom": -1.479, "structure_is_from": "the Materials Project"}, {"formula": "Cs2AgCuBr6", "space_group": "I4/mmm", "share_of_atoms": 0.333, "formation_energy_eV_per_atom": -1.112, "structure_is_from": "Alexandria"}], "energy_above_that_mixture_meV_per_atom": 13}, "structure": {"cell": {"a": 7.364, "c": 10.777}, "sites": [["Cs", "4d", 0, 0.5, 0.25], ["Ag", "2a", 0, 0, 0], ["Cu", "2b", 0, 0, 0.5], ["Br", "8h", 0.2717, 0.2717, 0], ["Cl", "4e", 0, 0, 0.2244]], "relaxed_in": "r²SCAN+rVV10", "before_relaxation": {"source": "a calculated one from the Open Quantum Materials Database", "space_group": "I4/mmm", "cell": {"a": 7.528, "c": 11.224}, "sites": [["Cs", "4d", 0, 0.5, 0.25], ["Ag", "2a", 0, 0, 0], ["Cu", "2b", 0, 0, 0.5], ["Br", "8h", 0.2751, 0.2751, 0], ["Cl", "4e", 0, 0, 0.2149]]}}, "notes_on_the_results": {"notes": ["The states at the Fermi level are averaged over about 0.1 eV. Its bands overlap so little that this average may be what gives it most of them, so they and the Sommerfeld coefficient are only rough.", "Through its 4 Br and 2 Cl, Ag shares corners with 6 Cu. Through its 4 Br and 2 Cl, Cu shares corners with 6 Ag. That count leaves out Cs.", "The formation energy is relative to bcc Cs, fcc Ag, fcc Cu, solid Br₂ and Cl₂ molecules.", "No lower state came from starting with parallel or opposed spins.", "Any gap is under 0.05 eV, as the valence and conduction bands touch or nearly do. They are at most 0.04 eV apart.", "Its bands, in r²SCAN+rVV10, touch or overlap only slightly, and that functional can close a real gap."], "on_the_method": {"known_error": "On compounds with a large volume per atom in our tests, it missed measured formation enthalpies by 0.06 eV per atom and volumes by 1.7% on average. Its competing phases and elements may have used any of our builds. Put on one zero, their energies agreed within 0.13 meV per atom in nine of ten, but about one magnetic run in fifty ended in another state."}}, "run_times": {"relaxation_and_ground_state": ["The learned potential PET-MAD, first guess at the structure, which DFT may not use (10 atoms): 11 s on 4 vCPUs (Intel Xeon).", "r²SCAN+rVV10 single point, 12 runs: from 10 s (10 atoms, 4×4×4 k-mesh, light settings) to 50 s (20 atoms, 32 k-points, spin-polarised, light settings) on 4 vCPUs (Intel Xeon), summing to 4.4 min.", "r²SCAN+rVV10 single point, 3 runs (20 atoms, 32 k-points, spin-polarised, light settings): 10 to 16 s each on 16 vCPUs (Intel Xeon), summing to 38 s.", "r²SCAN+rVV10 relaxation (10 atoms, 75 k-points, 5 steps): 6 s on 16 vCPUs (Intel Xeon).", "r²SCAN+rVV10 single point with band energies, 2 runs (10 atoms, 200 k-points): 15 s (bands at 96 k-points) and 23 s (bands at 251 k-points) on 16 vCPUs (Intel Xeon).", "r²SCAN+rVV10 single point with band energies (10 atoms, 200 k-points, bands at 18 k-points): 20 s on 4 vCPUs (Intel Xeon).", "Together these used 41 vCPU-minutes."]}}